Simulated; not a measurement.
{"formula": "CaNiRh2Ga4", "space_group": "R-3m", "property": "electric field gradients and quadrupole couplings", "method": {"name": "r²SCAN", "program": "our DFT code", "known_error": "In our tests on 74 crystals, 83 quadrupole couplings of various elements lay typically 10% from the measured ones, and within 25% four times in five, though small ones can be far off."}, "notes": ["The gradients are for atoms at rest. Vzz is the tensor's principal value of largest size. A coupling is the size of eQVzz/h, for the isotope's tabulated quadrupole moment Q (Stone, IAEA, INDC(NDS)-0833, 2021). A site's number counts its element's sites in the structure's order.", "The gradient at Ni is less sure than the known error says. In our repeats of gradients over 0.3 × 10²¹ V/m² that passed our other checks, our DFT code's and VASP's sizes differed by over a quarter at 17 of 48 sites of Ni and 12 of 44 of Ir, against 4% of all others."], "caution": "Some of these results are doubtful; see the notes after them.", "values": {"sites": {"Ca": {"Vzz_1e21_V_per_m2": 0.35, "asymmetry": 0.0, "isotope": "43Ca", "quadrupole_coupling_size_MHz": 0.348, "highest_NQR_line_MHz": 0.075}, "Ni": {"Vzz_1e21_V_per_m2": 0.63, "asymmetry": 0.0, "isotope": "61Ni", "quadrupole_coupling_size_MHz": 2.46, "highest_NQR_line_MHz": 1.23}, "Rh": {"Vzz_1e21_V_per_m2": -0.82, "asymmetry": 0.0}, "Ga1": {"Vzz_1e21_V_per_m2": 2.98, "asymmetry": 0.0, "Vzz_axis": "along c (towards a neighbouring Rh)", "isotope": "69Ga", "quadrupole_coupling_size_MHz": 12.3, "highest_NQR_line_MHz": 6.15}, "Ga2": {"Vzz_1e21_V_per_m2": 0.65, "asymmetry": 0.0, "Vzz_axis": "along c (towards a neighbouring Ni)", "isotope": "69Ga", "quadrupole_coupling_size_MHz": 2.68, "highest_NQR_line_MHz": 1.34}}}, "structure": {"cell": {"a": 4.15, "c": 26.614}, "sites": [["Ca", "3a", 0, 0, 0], ["Ni", "3b", 0, 0, 0.5], ["Rh", "6c", 0, 0, 0.2299], ["Ga", "6c", 0, 0, 0.1343], ["Ga", "6c", 0, 0, 0.4053]], "relaxed_in": "r²SCAN", "starting_structure": "a calculated one from the Alexandria database"}, "ground_state": {"method": "r²SCAN", "program": "our DFT code", "energy_above_hull_meV_per_atom": 69, "magnetic_order": "none"}, "notes_on_the_results": {"notes": ["By Löwdin's projections, Ga1's p orbital along the axis of Vzz holds 0.69 electrons, and the two across it 0.77 each on average; Ga2's p orbital along the axis of Vzz holds 0.81 electrons, and the two across it 0.73 each on average. These counts move charge from anions to cations, so they compare only between sites with like neighbours, and to about 0.03 electron. In our tests an imbalance of under 0.2 electron followed the gradient poorly.", "At Ca, Ni and Rh, a coarser mesh of k-points may change the gradient by up to a quarter, or by 0.04 × 10²¹ V/m² where it is small."]}, "run_times": {"this_property": ["Our DFT code, r²SCAN single point with electric field gradients (8 atoms, 3,200 k-points): 18 s on 16 vCPUs (AMD EPYC).", "Our DFT code, r²SCAN single point with electric field gradients (8 atoms, 1,350 k-points): 30 s on 4 vCPUs (AMD EPYC).", "Our DFT code, r²SCAN single point (8 atoms, 722 k-points): 25 s on 4 vCPUs (AMD EPYC).", "Together these used 8.5 vCPU-minutes."]}}